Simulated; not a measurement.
{"reaction": "[Co(H₂O)₆]²⁺ + S₂O₃²⁻ ⇌ [Co(S₂O₃)(H₂O)₅] + H₂O", "what": "Binding of S₂O₃²⁻, to give Co(II) with 1 × thiosulfate, at a net charge of 0", "ligand": {"name": "thiosulfate", "as_a_neutral_molecule": "H₂S₂O₃", "SMILES_without_its_movable_protons,_and_with_its_donors_numbered": "[S-:1]S([O-:2])(=[O:3])=[O:4]"}, "about": "An equilibrium in water at 25 °C and infinite dilution, of the sort that decides what wet etches, cleans and polishes dissolve and keep in solution. A complex here has one central atom, and is given in its lowest form found, with whatever number of bound waters that has. Ions and ligands are crossed to fill series, so many of these species would really precipitate, polymerise or react further, or form too slowly to be seen, and none of that is considered.", "series": ["Binding of S₂O₃²⁻, to give M(II) with 1 × thiosulfate, at a net charge of 0", "Binding of L, with a charge of −2, to give Co(II) with 1 × L, at a net charge of 0", "Binding of S₂O₃²⁻, to give Co(II) with n × thiosulfate, at a net charge of +2 − 2n"], "method": {"solvent": "There are two models of the water, both inside a continuum. The fuller one gives each solute 12 explicit outer waters, beyond any that are bound to its centre. The other has no outer waters. The continuum has no hydrogen bonds, and hydrates small or highly charged ions too weakly, so without outer waters a reaction that neutralises charge is often too favourable by many powers of ten.", "structures": "The learned potential OrbMol-v2, with a cheap continuum and corrections from DFT, searched the number of bound waters, the donors, the protons' places, the shape and the conformation. The lowest forms were then relaxed in B3LYP-D4 by PySCF, in C-PCM water with SMD's radii, with def2-SVP on H to F, def2-TZVP on heavier atoms (less the main groups' f functions), and diffuse functions on N, chalcogens and halogens. They were ranked by their free energy in ωB97M-V, the main method, less 8 kJ/mol for each bound water, which is our estimate of its gain from outer waters. The lowest was given outer waters, as were any close second and any likely form with one or two more bound waters, which may last only among outer ones. The lowest of those was then taken, by that method and the potential's vibrations, or by DFT's own where those were in doubt. It's used in every method. The model with no outer waters uses the form from which that cluster was begun, which needn't be its own lowest. Except under its clusters, a species is described below as it is with no outer waters.", "outer_waters": "The learned potential searched about 250 arrangements of the outer waters on that form, and B3LYP-D4 relaxed the whole of the likeliest cluster in which the solute keeps its protons and ligands. Its vibrations are from one-sided differences of DFT's forces, less the potential's estimate of their anharmonic error. A solute X has the chemical potential of X(H₂O)₁₂, less that of (H₂O)₁₂ at a twelfth of the liquid's concentration. One minimum so stands for the liquid's many arrangements. Bound waters may come off as it relaxes, which leaves more than 12 outer ones, and those further ones are subtracted at water's own chemical potential. The solute's conformation isn't searched again among the waters, so it may keep an inner hydrogen bond that they would really open. A free ligand, or an ion with only water's ligands, usually has the mean of two or three independent searches. Any CCSD(T) value with outer waters is ωB97M-V's, plus what CCSD(T) changes in the reaction without them, in which each proton is for this counted as H₃O⁺ less H₂O. There is none if a species has another form among the waters.", "free_energies": "All methods share the terms for nuclear motion: a rigid rotor with B3LYP-D4's unscaled harmonic vibrations, from differences of its forces, with Grimme's free-rotor entropy for modes under about 100 cm⁻¹. Small imaginary wavenumbers, which waters' nearly free turns often give, count as real. The terms include the spin's multiplicity and the symmetry number, which for a complex and its clusters is that of its donors on the nearest ideal polyhedron, halved if it's chiral and its ligand isn't. A linear complex has the whole molecule's, if that is larger. Other forms, conformers and orbital degeneracy aren't counted. Solutes are at 1 mol/L, and water is the pure liquid.", "energies": "Final energies are single points by PySCF, in the def2-TZVPD basis with density fitting, in SMD's continuum of water at 25 °C, with SMD18's radii for Br and I and at least 2 Å for each metal. Elements past Kr have def2's scalar-relativistic core potentials, and there is no other relativity, no spin–orbit coupling and no counterpoise correction. The second continuum is C-PCM, with 1.2 times the van der Waals radii (1.32 Å for H, and at least 2.4 Å for metals) and no surface tensions. The values in a vacuum are on the same structures. There most ions with two or more negative charges don't bind their last electrons, which only the basis holds in. Open shells are unrestricted. Several fillings of the centre's open shell were tried where its levels lie close.", "water": "With outer waters, a water molecule's chemical potential is the step from (H₂O)₁₂ to (H₂O)₁₃, by the means of about 16 searches of each. Without them, it's that of one molecule in the continuum, at 55.34 mol/L.", "properties": "Charges, spins and Wiberg's bond orders are of ωB97M-V's orbitals in SMD, in intrinsic atomic orbitals that are built on the free atoms' Hartree–Fock orbitals. The frontier levels are that calculation's too, where the lowest empty one is often a diffuse state, and the dipole is about the centre of mass.", "tests": "Of 464 species that were searched again with twice the starts, 13 came out over 14 kJ/mol lower with outer waters, which is 2.5 powers of ten in a constant, and 13 as much higher. The largest fall was 25 kJ/mol. Of 925 searches of outer waters on ions that had several, 1 ended over 25 kJ/mol above their middle one, or the lower of two. Such a stray is left out, but wouldn't be noticed in a complex with a ligand, which nearly always has only one. In 189 reactions with no outer waters, ωB97M-V/def2-QZVPPD was 2.9 kJ/mol from the main method on average (4.2% of their free energies' mean size). In 189 reactions with no outer waters, ωB97M-V by Psi4 was 0.9 kJ/mol from the main method on average (1.3% of their free energies' mean size).", "runs": "The runs below include those on rival forms, whose warnings needn't apply to the forms that are used."}, "results": [{"model": "with 12 outer waters", "equation": "[Co(H₂O)₆]²⁺ + S₂O₃²⁻ ⇌ [Co(S₂O₃)(H₂O)₅] + H₂O", "known_error": "Against 553 binding constants that were measured, or follow from measured constants, ωB97M-V's values with 12 outer waters were 2.5 powers of ten off on average (50% of their mean size), with a mean error of +1.8. The other methods' average misses were: PBE0-D3(BJ) 3.3, r²SCAN-D4 2.9, CCSD(T) 2.5 (on 131). Between like-charged cases that differ only in the ion or the ligand, the 2741 changes were off by 67% of their measured mean size, and 92% of the 1754 of a power of ten or more had the right sign. Within one oxidation state, the 2708 changes were off by 67% of their measured mean size, and 92% of the 1736 of a power of ten or more had the right sign. The check of ωB97M-V, whose marks were 2 powers of ten, 50% and 85%, was missed. For the 270 with a ligand that we class, like this one, as binding by one donor, the mean error was +0.3, with a standard deviation of 1.9. For the 77 with this case's charges, the mean error was +2.1, with a standard deviation of 2.1. For the 52 with this ion, the mean error was +2.8, with a standard deviation of 2.4. For the 2 with this ligand, the mean error was +0.8.", "scatter": "Independent searches of one solute's outer waters scatter by about 6 kJ/mol, which here is a standard deviation of about 1.3 in the value.", "log₁₀ K of binding": {"ωB97M-V": 6.3, "PBE0-D3(BJ)": 8.0, "r²SCAN-D4": 7.9}, "agreement": "The 3 methods agree in sign, and span 1.7, or 27% of ωB97M-V's value. They share the structures and the model of the water, whose errors aren't in that spread."}, {"model": "with no outer waters", "equation": "[Co(H₂O)₆]²⁺ + S₂O₃²⁻ ⇌ [Co(S₂O₃)(H₂O)₅] + H₂O", "known_error": "Against 553 binding constants that were measured, or follow from measured constants, ωB97M-V's values with no outer waters were 9.3 powers of ten off on average (185% of their mean size), with a mean error of +9.3. The other methods' average misses were: PBE0-D3(BJ) 10.0, r²SCAN-D4 10.1, LC-ωPBE-D3(BJ) 10.4, CCSD(T) 9.1 (on 188). Between like-charged cases that differ only in the ion or the ligand, the 2741 changes were off by 121% of their measured mean size, and 93% of the 1754 of a power of ten or more had the right sign. Within one oxidation state, the 2708 changes were off by 120% of their measured mean size, and 93% of the 1736 of a power of ten or more had the right sign. The check of ωB97M-V, whose marks were 2 powers of ten, 50% and 85%, was missed. For the 270 with a ligand that we class, like this one, as binding by one donor, the mean error was +6.9, with a standard deviation of 5.1. For the 77 with this case's charges, the mean error was +10.2, with a standard deviation of 3.4. For the 52 with this ion, the mean error was +7.8, with a standard deviation of 5.1. For the 2 with this ligand, the mean error was +6.5.", "log₁₀ K of binding": {"ωB97M-V": 10.7, "PBE0-D3(BJ)": 12.8, "r²SCAN-D4": 13.7, "LC-ωPBE-D3(BJ)": 12.4}, "agreement": "The 4 methods agree in sign, and span 3.0, or 28% of ωB97M-V's value. They share the structures and the model of the water, whose errors aren't in that spread.", "in_another_continuum": {"ωB97M-V in C-PCM": 13.7}}], "free_energy's_parts_kJ_per_mol": {"ωB97M-V energy in a vacuum": -1568.5, "ωB97M-V SMD solvation": 1483.5, "B3LYP-D4 nuclear motion, with spin and symmetry": 24.0, "total with no outer waters": -60.9, "ωB97M-V change to the model with outer waters": 24.7, "total with 12 outer waters": -36.2}, "species": [{"species": "[Co(H₂O)₆]²⁺", "spin": "quartet", "spins_tried": ["quartet"], "ωB97M-V_⟨S²⟩": 3.754, "coordination_number": 6, "shape": "octahedral", "bonds_to_the_centre": [{"donor": "H₂O", "B3LYP-D4_lengths_Å": [2.112, 2.113, 2.113, 2.126, 2.126, 2.126], "ωB97M-V_bond_orders": [0.16, 0.16, 0.16, 0.16, 0.16, 0.16]}], "ωB97M-V_charges_e": {"Co": 1.44, "H₂O, on average": 0.09}, "ωB97M-V_spin_on_the_centre": 2.8, "most_positive_proton": {"on": "O", "ωB97M-V_charge_e": 0.436, "B3LYP-D4_bond_length_Å": 0.971}, "ωB97M-V_levels_eV": {"highest filled": -10.672, "lowest empty": 0.311}, "ωB97M-V_dipole_D": 8.37, "ωB97M-V_SMD_solvation_energy_kJ_per_mol": -928.8, "B3LYP-D4_zero_point_energy_kJ_per_mol": 384.8, "B3LYP-D4_symmetric_stretch_of_the_bonds_to_the_centre_cm⁻¹": 346, "symmetry_number": 24, "searched": {"relaxations by the learned potential": 396, "constitutions ranked by DFT": 13, "forms that DFT began to relax": 12}, "other_forms": [{"form": "[Co(H₂O)₅]²⁺", "spin": "quartet", "shape": "trigonal bipyramidal", "donors": {"H₂O": 5}, "free_energy_above_it_with_no_outer_waters_kJ_per_mol": {"ωB97M-V": 27.5, "PBE0-D3(BJ)": 23.6, "r²SCAN-D4": 29.8, "LC-ωPBE-D3(BJ)": 21.7}}], "its_clusters_with_outer_waters": [{"hydrogen_bonds_given_to_the_outer_waters": 12, "hydrogen_bonds_taken_from_them": 6, "ωB97M-V_charge_on_them_e": 0.52, "B3LYP-D4_bonds_to_the_centre_Å": {"H₂O": [2.138, 2.142, 2.143, 2.153, 2.156, 2.156]}, "ωB97M-V_chemical_potential_less_that_with_no_outer_waters_kJ_per_mol": -12.3}, {"hydrogen_bonds_given_to_the_outer_waters": 12, "hydrogen_bonds_taken_from_them": 3, "ωB97M-V_charge_on_them_e": 0.63, "B3LYP-D4_bonds_to_the_centre_Å": {"H₂O": [2.072, 2.134, 2.137, 2.148, 2.15, 2.172]}, "ωB97M-V_chemical_potential_less_that_with_no_outer_waters_kJ_per_mol": -23.4}, {"hydrogen_bonds_given_to_the_outer_waters": 12, "hydrogen_bonds_taken_from_them": 4, "ωB97M-V_charge_on_them_e": 0.59, "B3LYP-D4_bonds_to_the_centre_Å": {"H₂O": [2.073, 2.13, 2.151, 2.156, 2.162, 2.167]}, "ωB97M-V_chemical_potential_less_that_with_no_outer_waters_kJ_per_mol": -14.9}]}, {"species": "S₂O₃²⁻", "spin": "singlet", "ωB97M-V_most_negative_donor's_charge_e": -1.11, "ωB97M-V_levels_eV": {"highest filled": -7.742, "lowest empty": 0.965}, "ωB97M-V_dipole_D": 1.03, "ωB97M-V_SMD_solvation_energy_kJ_per_mol": -891.0, "B3LYP-D4_zero_point_energy_kJ_per_mol": 34.1, "symmetry_number": 3, "searched": {"relaxations by the learned potential": 176, "constitutions ranked by DFT": 1, "forms that DFT began to relax": 2}, "its_clusters_with_outer_waters": [{"hydrogen_bonds_given_to_the_outer_waters": 0, "hydrogen_bonds_taken_from_them": 8, "ωB97M-V_charge_on_them_e": -0.5, "ωB97M-V_chemical_potential_less_that_with_no_outer_waters_kJ_per_mol": -19.9}, {"hydrogen_bonds_given_to_the_outer_waters": 0, "hydrogen_bonds_taken_from_them": 8, "ωB97M-V_charge_on_them_e": -0.51, "ωB97M-V_chemical_potential_less_that_with_no_outer_waters_kJ_per_mol": -18.9}, {"hydrogen_bonds_given_to_the_outer_waters": 0, "hydrogen_bonds_taken_from_them": 8, "ωB97M-V_charge_on_them_e": -0.51, "ωB97M-V_chemical_potential_less_that_with_no_outer_waters_kJ_per_mol": -23.4}]}, {"species": "[Co(S₂O₃)(H₂O)₅]", "spin": "quartet", "spins_tried": ["quartet"], "ωB97M-V_⟨S²⟩": 3.756, "coordination_number": 6, "shape": "octahedral", "opposite_each_other": ["H₂O and H₂O", "H₂O and H₂O", "H₂O and S of S₂O₃"], "bonds_to_the_centre": [{"donor": "S of S₂O₃", "B3LYP-D4_lengths_Å": [2.413], "ωB97M-V_bond_orders": [0.33]}, {"donor": "H₂O", "B3LYP-D4_lengths_Å": [2.141, 2.147, 2.158, 2.161, 2.17], "ωB97M-V_bond_orders": [0.16, 0.16, 0.14, 0.14, 0.14]}], "ωB97M-V_charges_e": {"Co": 1.36, "S₂O₃": -1.62, "H₂O, on average": 0.05}, "ωB97M-V_spin_on_the_centre": 2.77, "most_positive_proton": {"on": "O", "ωB97M-V_charge_e": 0.432, "B3LYP-D4_bond_length_Å": 0.971}, "ωB97M-V_levels_eV": {"highest filled": -8.695, "lowest empty": 0.488}, "ωB97M-V_dipole_D": 27.73, "ωB97M-V_SMD_solvation_energy_kJ_per_mol": -305.4, "B3LYP-D4_zero_point_energy_kJ_per_mol": 363.7, "symmetry_number": 4, "searched": {"relaxations by the learned potential": 220, "constitutions ranked by DFT": 32, "forms that DFT began to relax": 9}, "other_forms": [{"form": "[Co(S₂O₃)(H₂O)₄]", "spin": "quartet", "shape": "octahedral", "donors": {"S of S₂O₃": 1, "sulfuryl O of S₂O₃": 1, "H₂O": 4}, "free_energy_above_it_with_no_outer_waters_kJ_per_mol": {"ωB97M-V": -0.3, "PBE0-D3(BJ)": 3.8, "r²SCAN-D4": 6.2, "LC-ωPBE-D3(BJ)": -0.5}}, {"form": "[Co(S₂O₃)(H₂O)₃]", "spin": "quartet", "shape": "trigonal bipyramidal", "donors": {"S of S₂O₃": 1, "sulfuryl O of S₂O₃": 1, "H₂O": 3}, "free_energy_above_it_with_no_outer_waters_kJ_per_mol": {"ωB97M-V": 6.6, "PBE0-D3(BJ)": 4.1, "r²SCAN-D4": 7.9, "LC-ωPBE-D3(BJ)": -1.8}}], "B3LYP-D4_harmonic_wavenumbers_cm⁻¹": "20 63 84 86 97 108 119 130 135 136 144 155 176 182 206 236 238 260 298 310 322 323 334 366 376 400 411 413 434 507 515 535 562 572 578 584 624 856 883 970 1063 1139 1580 1584 1584 1597 1600 3285 3300 3750 3751 3753 3796 3799 3824 3827 3828", "B3LYP-D4_atoms_Å": "Co 0.000 0.000 0.000; S 0.303 -2.348 -0.468; S -0.505 -3.236 1.217; O 0.213 -2.706 2.405; O -0.332 -4.686 1.085; O -1.940 -2.858 1.281; O -0.223 2.125 0.320; O -0.710 0.362 -2.006; O 0.624 -0.082 2.047; O 1.968 0.509 -0.760; O -2.013 -0.232 0.710; H -0.080 2.400 1.240; H 0.353 2.698 -0.211; H -0.864 1.298 -2.213; H -1.544 -0.087 -2.217; H 1.556 0.156 2.168; H 0.547 -1.034 2.321; H 2.362 1.281 -0.321; H 2.626 -0.199 -0.663; H -2.186 0.277 1.517; H -2.136 -1.184 0.965", "its_clusters_with_outer_waters": [{"hydrogen_bonds_given_to_the_outer_waters": 8, "hydrogen_bonds_taken_from_them": 6, "ωB97M-V_charge_on_them_e": 0.23, "B3LYP-D4_bonds_to_the_centre_Å": {"S of S₂O₃": [2.461], "H₂O": [2.115, 2.148, 2.156, 2.165, 2.171]}, "ωB97M-V_chemical_potential_less_that_with_no_outer_waters_kJ_per_mol": -21.9}], "the_first_cluster's_B3LYP-D4_atoms_Å": "Co 0.000 0.000 0.000; S -0.248 -2.440 -0.208; S -1.477 -2.919 1.342; O -0.866 -2.417 2.611; O -1.619 -4.383 1.383; O -2.790 -2.254 1.140; O 0.331 2.138 0.084; O -0.435 0.329 -2.101; O 0.354 0.003 2.085; O 2.070 -0.279 -0.534; O -2.069 0.351 0.461; H 0.240 2.541 0.989; H 1.219 2.381 -0.266; H -0.930 1.183 -2.158; H -1.028 -0.354 -2.521; H 1.282 0.177 2.383; H 0.069 -0.855 2.457; H 2.553 0.569 -0.614; H 2.560 -0.833 0.120; H -2.189 0.885 1.285; H -2.490 -0.511 0.668; O 1.812 -3.435 2.855; H 1.616 -4.304 2.435; H 0.934 -3.001 2.870; O -3.941 -2.134 -1.390; H -4.396 -2.970 -1.573; H -3.536 -2.252 -0.501; O 2.928 0.469 2.824; H 3.268 1.248 2.357; H 3.268 -0.305 2.314; O -1.506 2.838 -1.840; H -0.866 2.807 -1.092; H -1.138 3.484 -2.462; O 3.358 -1.797 1.359; H 4.205 -2.232 1.180; H 2.808 -2.452 1.871; O -2.283 -0.675 4.281; H -1.816 -1.328 3.713; H -1.756 -0.630 5.093; O -2.063 -1.472 -3.269; H -2.726 -1.753 -2.587; H -1.540 -2.269 -3.444; O -2.364 1.637 2.860; H -2.336 0.831 3.442; H -3.210 2.071 3.047; O 0.813 -5.767 1.663; H -0.062 -5.347 1.506; H 1.165 -5.941 0.777; O 2.734 2.327 -1.184; H 2.466 2.115 -2.115; H 3.454 2.973 -1.236; O -0.133 3.201 2.524; H 0.544 2.941 3.167; H -0.924 2.655 2.752; O 1.682 1.428 -3.526; H 2.238 0.754 -3.946; H 0.955 0.925 -3.089"}], "run_times": ["a search by a learned potential (OrbMol-v2, with a cheap continuum), with single points by B3LYP-D4 in C-PCM water in PySCF, 4 runs (3 to 22 atoms): 18 to 286 s each on 8 vCPUs (AMD EPYC, Intel Xeon).", "relaxation of the likeliest forms by B3LYP-D4 in C-PCM water, in PySCF, 2 runs (22 atoms): 819 to 1,046 s each on 8 vCPUs (AMD EPYC, Intel Xeon).", "a search by a learned potential (OrbMol-v2, with a cheap continuum), with single points and forces by B3LYP-D4 in C-PCM water in PySCF (22 atoms): 264 s on 8 vCPUs (AMD EPYC).", "relaxation of the likeliest forms by B3LYP-D4 in C-PCM water, in PySCF, 2 runs (3 to 5 atoms): 17 to 62 s each on 4 vCPUs (AMD EPYC, Intel Xeon).", "vibrations by B3LYP-D4 in C-PCM water, in PySCF, 2 runs (3 to 5 atoms): 5 to 86 s each on 4 vCPUs (AMD EPYC, Intel Xeon).", "def2-TZVPD single points in PySCF, in four functionals in SMD water, and in ωB97M-V also in C-PCM and a vacuum, 10 runs (3 to 21 atoms): 11 to 1,638 s each on 4 vCPUs (AMD EPYC, Intel Xeon).", "vibrations by B3LYP-D4 in C-PCM water, in PySCF, 5 runs (15 to 21 atoms): 251 to 1,016 s each on 16 vCPUs (AMD EPYC, Intel Xeon).", "a search of outer waters by a learned potential (OrbMol-v2, with a cheap continuum), 7 runs (41 to 57 atoms): 370 to 971 s each on 32 vCPUs (AMD EPYC, Intel Xeon).", "relaxation with outer waters by B3LYP-D4 in C-PCM water, in PySCF, 6 runs (41 to 55 atoms): 394 to 1,806 s each on 16 vCPUs (AMD EPYC, Intel Xeon).", "vibrations with outer waters by B3LYP-D4 in C-PCM water, in PySCF, 17 runs (41 to 57 atoms): 1,474 to 2,396 s each on 32 vCPUs (AMD EPYC, Intel Xeon).", "def2-TZVPD single points in PySCF, in three functionals in SMD water, 6 runs (41 to 55 atoms): 516 to 1,709 s each on 16 vCPUs (AMD EPYC).", "a search by a learned potential (OrbMol-v2, with a cheap continuum), with single points and forces by B3LYP-D4 in C-PCM water in PySCF (21 atoms): 890 s on 16 vCPUs (Intel Xeon).", "relaxation of the likeliest forms by B3LYP-D4 in C-PCM water, in PySCF (21 atoms): 3,453 s on 16 vCPUs (Intel Xeon).", "relaxation with outer waters by B3LYP-D4 in C-PCM water, in PySCF (57 atoms): 1,769 s on 32 vCPUs (Intel Xeon).", "def2-TZVPD single points in PySCF, in three functionals in SMD water (57 atoms): 1,266 s on 32 vCPUs (AMD EPYC)."]}